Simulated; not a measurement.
{"formula": "Cd4TeSe2S", "space_group": "I-42m", "property": "point defect", "of": {"defect": "Eu on Cd's site"}, "method": {"name": "HSE06 supercell at one k-point, with the atoms held where r²SCAN+rVV10 left them after a search in PBEsol, and corrected for its size", "program": "VASP 6.6.1, with our DFT code for the band gap and the permittivities, and pydefect 0.10.1 for the correction", "known_error": "Levels of a 4f shell weren't checked against measurement, but in r²SCAN Eu's lay 1.1 and 2.9 eV nearer the valence band, in two crystals, than an empirical model of spectra puts them."}, "notes": ["Charges from +1 to −1 were calculated, in a supercell of 48 atoms whose images lie 11.5 Å apart. There, at one mean-value k-point, away from Γ, VASP relaxed nine defect structures with PBEsol, and then, with r²SCAN+rVV10, the best at each charge that the defect held. A relaxation stops, often at its first step in the second functional, once it is predicted to gain under 4 meV more in the first or 8 meV in the second, and that gain is counted. One that runs out of steps may have up to 50 meV left. The size correction (after Kumagai and Oba) uses a static permittivity of 10.0.", "Each charge's spin was set by Hund's rule.", "The remaining notes are on the crystal's structure and ground state.", "Without spin–orbit coupling, a narrow gap in r²SCAN+rVV10 of a compound of Sb, Te, Hg or Tl can be too wide as well as too narrow.", "With spin–orbit coupling a gap in r²SCAN+rVV10 is usually too narrow, so it needn't be nearer the real one than the gap without."], "caution": "Some of these results are doubtful; see the notes after them.", "structure": {"cell": {"a": 6.148, "c": 12.239}, "sites": [["Cd", "8i", 0.2318, 0.2318, 0.6266], ["Te", "2a", 0, 0, 0], ["Se", "4d", 0, 0.5, 0.25], ["S", "2b", 0, 0, 0.5]], "relaxed_in": "r²SCAN+rVV10", "starting_structure": "a calculated one from the Alexandria database"}, "values": {"stable_charges": null, "transition_levels": null}, "ground_state": {"method": "r²SCAN+rVV10", "program": "our DFT code", "energy_above_hull_meV_per_atom": 11, "magnetic_order": "none"}, "notes_on_the_results": {"notes": ["VASP then ran HSE06 on two of the defect's structures and on the perfect cell, with the atoms held. Those are the states that were stable in r²SCAN or might become so, with any other spin that lay lowest in PBEsol but that neither of the two could hold, and the hybrid hasn't tested any other charge. The valence-band top is the perfect cell's highest level, moved by r²SCAN's step from its k-point to the true top, and the gap of 1.6 eV is HSE06's by our DFT code. These values leave out spin–orbit coupling, which narrows the ground state's gap by 0.12 eV.", "Its levels in HSE06 aren't settled, since not every run finished soundly.", "Counting from the valence-band top, the study from r²SCAN+rVV10's energies, in the same gap, has (+1/0) at 0.26 eV.", "These further numbers aren't settled. HSE06 has only a state at a charge of 0, and so no level."]}, "run_times": {"this_property": ["Our DFT code, r²SCAN single point, 2 runs (8 atoms): 5 s (36 k-points) and 15 s (200 k-points) on 4 vCPUs (AMD EPYC).", "Our DFT code, r²SCAN single point with band energies, 2 runs (8 atoms, 36 k-points): 4 s (bands at 3 k-points) and 19 s (bands at 49 k-points) on 4 vCPUs.", "Our DFT code, HSE06 single point (8 atoms, 75 k-points): 49 s on 16 vCPUs (AMD EPYC).", "Our DFT code, r²SCAN single point with band energies (8 atoms, 75 k-points, bands at 4 k-points): 10 s on 4 vCPUs (AMD EPYC).", "Our DFT code, r²SCAN DFPT Γ-point phonons, permittivity and Born charges with their ground state (8 atoms, 5×5×5 k-mesh, 7×7×7 k-mesh for the density and further k-points of its own for the field's response): 66 s on 16 vCPUs (AMD EPYC).", "pydefect, finite-size charge corrections, 8 runs: 1 to 3 s each on 4 vCPUs (AMD EPYC), summing to 18 s.", "Its runs, timed or not, include those on the perfect crystal, and the semilocal search for the defect's structures."]}}